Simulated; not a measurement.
{"material": "MoP4", "space_group": "C2/c (15)", "method": "Plane-wave PAW DFT in our DFT code, on a perfect, fully ordered crystal, which may really be disordered, or stable only at another pressure or temperature. The main method, r²SCAN, relaxed it at 0 K within its space group, and searched its primitive cell for a lower electronic or magnetic state. Its Fermi surface is in r²SCAN, PBEsol, LAK (the meta-GGA of Lebeda, Aschebrock and Kümmel), HSE06 and r²SCAN with spin–orbit coupling, all from that structure and any moments, with no further search. Spin–orbit coupling is left out unless it's named. The interpolated bands were cut into sheets at a row of energies, for a thermal mean at 295 K, and Chambers's formula was summed over the electrons' semiclassical orbits on them, without magnetic breakdown. Except in any section on phonons, the scattering isn't calculated. Every state is assumed to have either the same mean free path λ or the same relaxation time, whose size then cancels from the weak-field Hall coefficient. The Hall tensors for assumed scattering in r²SCAN, PBEsol, LAK, HSE06 and r²SCAN with spin–orbit coupling, at 295 K, and any bands' parts of them, come instead from further runs, in which our own code summed the weak-field limit of Chambers's formula over the sheets' triangles, with no orbits. Those sheets were cut at the usual accuracy.", "definitions": "The Hall tensor R is that of E = (R B) × J, and is negative for electrons. Its mean is a third of its trace. The Hall density is 1/|eR|, from that mean, and counts the carriers only for a single round pocket. ρλ is the resistivity times an equal path, and its mean is that of the mean conductivity. The Hall mobility is the size of the mean R over the mean resistivity, so in an anisotropic metal it mixes directions. It's left out where the anisotropy is extreme, or puts it above the mobility for every choice of axes. The ballistic conductance is per area of the named plane. x lies along a, y in the plane of a and b, and z at right angles to both.", "tests": "Our tests, as shares of a Hall tensor's largest component (or of 0.5e-10 m³/C, if that is more), for assumed scattering: in the main method, finer meshes and sheets moved about 4,000 metals' tensors at 0 K by a median 0.3%, about one in 100 by over 10%, and the worst by 56%. Our own sum over the triangles stands in for the orbits where the usual sheets failed, where ρλ differs over tenfold between directions, or where the tensors at 0 and 295 K lie very far apart. In PBEsol, VASP with BoltzTraP2 repeated 131 cells of up to 8 atoms within a median 2.5% for equal paths and 5% for equal times, though a tenth were over about 20% off, and the worst 73%. The finer settings moved the mean transverse magnetoresistance at 100 T nm by a median 0.3% of itself and up to 20%, where it's over 0.001%. HSE06's k-mesh is twice as coarse as the others', and neither it nor the phonons' meshes were tested.", "lab_check": "Our Hall coefficients missed their lab check, which was fixed beforehand for equal paths. In 15 nonmagnetic compounds at room temperature, two of them silicides and none an aluminide, the main method's differed from the measured ones by a median 59%, with one sign wrong, and 5 of 14 elements' signs were wrong too. For equal times the compounds' differed by 57%, with no sign wrong. With the phonons' own scattering they differed by 39%, with no sign wrong, in the 14 that gave a value. Most of the measurements are of films or were read off figures, and three doubtful ones were left out. Other studies of three of our worst misses, which we looked for only afterwards, differ from those used by up to tenfold and lie nearer to ours, so these figures may overstate our errors up to twofold.", "series": ["The Mo–P system: Hall coefficients"], "doubts": ["Some of these results are doubtful; see the notes after them."], "with_the_phonons'_scattering": "Its phonons weren't calculated, so its stability is unchecked too.", "Hall_coefficient_at_295_K_for_assumed_scattering_1e-10_m3_C": {"r²SCAN": {"equal_mean_free_paths": {"xx": -40.4, "xz": -46.6, "yy": -96.6, "zx": -56.8, "zz": -5.27, "mean": -47.4}, "equal_relaxation_times": {"xx": -21.1, "xz": -35.3, "yy": -61.2, "zx": -55.8, "zz": 54.6, "mean": -9.21}}, "PBEsol": {"equal_mean_free_paths": {"xx": -20.0, "xz": -19.8, "yy": -51.7, "zx": -24.6, "zz": -1.32, "mean": -24.3}, "equal_relaxation_times": {"xx": -7.7, "xz": -15.1, "yy": -34.6, "zx": -24.0, "zz": 28.9, "mean": -4.46}}, "LAK": {"equal_mean_free_paths": {"xx": -107.0, "xz": -151.0, "yy": -253.0, "zx": -184.0, "zz": 12.2, "mean": -116.0}, "equal_relaxation_times": {"xx": -99.0, "xz": -104.0, "yy": -170.0, "zx": -170.0, "zz": 144.0, "mean": -41.7}}, "HSE06": {"equal_mean_free_paths": {"xx": -1290.0, "xz": 65.2, "yy": -4790.0, "zx": -308.0, "zz": 3830.0, "mean": -752.0}, "equal_relaxation_times": {"xx": -1940.0, "xz": 495.0, "yy": -5360.0, "zx": -267.0, "zz": 3110.0, "mean": -1400.0}}, "r²SCAN with spin–orbit coupling": {"equal_mean_free_paths": {"xx": -40.1, "xz": -46.6, "yy": -97.5, "zx": -56.9, "zz": -4.41, "mean": -47.3}, "equal_relaxation_times": {"xx": -23.5, "xz": -35.5, "yy": -66.2, "zx": -55.4, "zz": 53.8, "mean": -12.0}}}, "its_mean_for_equal_paths": {"sign": "All 5 methods with a value have it negative, though they share that assumption.", "range_across_methods_1e-10_m3_C": 728.0, "as_percent_of_their_mean_size": 370.0}, "from_that_mean": {"r²SCAN": {"sign": "as of electrons", "Hall_density_1e22_per_cm3": 0.132, "Hall_density_per_atom": 0.0214, "Hall_mobility_for_each_nm_of_path_cm2_V_s": 2.72}, "PBEsol": {"sign": "as of electrons", "Hall_density_1e22_per_cm3": 0.257, "Hall_density_per_atom": 0.0418, "Hall_mobility_for_each_nm_of_path_cm2_V_s": 2.15}, "LAK": {"sign": "as of electrons", "Hall_density_1e22_per_cm3": 0.0539, "Hall_density_per_atom": 0.00878, "Hall_mobility_for_each_nm_of_path_cm2_V_s": 3.28}, "HSE06": {"sign": "as of electrons", "Hall_density_1e22_per_cm3": 0.0083, "Hall_density_per_atom": 0.00135, "Hall_mobility_for_each_nm_of_path_cm2_V_s": 2.55}, "r²SCAN with spin–orbit coupling": {"sign": "as of electrons", "Hall_density_1e22_per_cm3": 0.132, "Hall_density_per_atom": 0.0215, "Hall_mobility_for_each_nm_of_path_cm2_V_s": 2.7}}, "by_band_in_r²SCAN_for_equal_paths": {"about": "The bands near the Fermi level, upwards in energy, but for those with next to no part. Two that a screw axis sticks together on a face of the zone count as one.", "bands": [{"percent_of_the_conductivity": 47.0, "part_of_the_mean_Hall_coefficient_1e-10_m3_C": 98.5}, {"percent_of_the_conductivity": 53.0, "part_of_the_mean_Hall_coefficient_1e-10_m3_C": -146.0}]}, "magnetoresistance": {"about": "The rise of the resistivity in a field, in % and to no finer than 0.001, for equal paths. It depends only on the field times the path. A mean is over fields and currents along x, y and z. These values have no lab check.", "transverse_mean": {"r²SCAN": {"100 T nm": 3.4, "1000 T nm": 170.0}, "PBEsol": {"100 T nm": 2.6, "1000 T nm": 130.0}, "LAK": {"100 T nm": 5.3, "1000 T nm": 260.0}, "HSE06": {"100 T nm": 6.9, "1000 T nm": 350.0}, "r²SCAN with spin–orbit coupling": {"100 T nm": 3.4, "1000 T nm": 170.0}}, "longitudinal_mean": {"r²SCAN": {"100 T nm": 0.73, "1000 T nm": 8.6}, "PBEsol": {"100 T nm": 0.59, "1000 T nm": 9.0}, "LAK": {"100 T nm": 1.1, "1000 T nm": 9.4}, "HSE06": {"100 T nm": 0.65, "1000 T nm": 3.2}, "r²SCAN with spin–orbit coupling": {"100 T nm": 0.63, "1000 T nm": 8.1}}, "in_r²SCAN_at_100_T_nm": {"field along x": {"current along x": 0.75, "current along y": 5.3, "current along z": 4.1}, "field along y": {"current along x": 2.8, "current along y": 0.79, "current along z": 2.5}, "field along z": {"current along x": 2.6, "current along y": 3.2, "current along z": 0.66}}}, "Fermi_surface": {"r²SCAN": {"rho_lambda_1e-16_ohm_m2": {"xx": 195.0, "xz": -21.6, "yy": 163.0, "zx": -21.6, "zz": 173.0, "mean": 174.0}, "mean_speed_1e5_m_s": 3.37, "ballistic_conductance_1e15_S_m2": {"(001)": 0.0431, "(100)": 0.0428, "(010)": 0.0428, "(110)": 0.0441, "(101)": 0.0444, "(011)": 0.0442, "(111)": 0.0449}}, "PBEsol": {"rho_lambda_1e-16_ohm_m2": {"xx": 126.0, "xz": -13.7, "yy": 106.0, "zx": -13.7, "zz": 112.0, "mean": 113.0}, "mean_speed_1e5_m_s": 3.62, "ballistic_conductance_1e15_S_m2": {"(001)": 0.0672, "(100)": 0.0658, "(010)": 0.0654, "(110)": 0.0682, "(101)": 0.0683, "(011)": 0.0684, "(111)": 0.0691}}, "LAK": {"rho_lambda_1e-16_ohm_m2": {"xx": 395.0, "xz": -46.0, "yy": 325.0, "zx": -46.0, "zz": 355.0, "mean": 352.0}, "mean_speed_1e5_m_s": 2.82, "ballistic_conductance_1e15_S_m2": {"(001)": 0.0211, "(100)": 0.0212, "(010)": 0.0215, "(110)": 0.0218, "(101)": 0.022, "(011)": 0.0218, "(111)": 0.0222}}, "HSE06": {"rho_lambda_1e-16_ohm_m2": {"xx": 3080.0, "xz": -216.0, "yy": 2850.0, "zx": -216.0, "zz": 2960.0, "mean": 2950.0}, "mean_speed_1e5_m_s": 2.4, "ballistic_conductance_1e15_S_m2": {"(001)": 0.00242, "(100)": 0.00257, "(010)": 0.00246, "(110)": 0.00258, "(101)": 0.00261, "(011)": 0.00257, "(111)": 0.00264}}, "r²SCAN with spin–orbit coupling": {"rho_lambda_1e-16_ohm_m2": {"xx": 195.0, "xz": -21.2, "yy": 164.0, "zx": -21.2, "zz": 173.0, "mean": 175.0}, "mean_speed_1e5_m_s": 3.34, "ballistic_conductance_1e15_S_m2": {"(001)": 0.043, "(100)": 0.0426, "(010)": 0.0425, "(110)": 0.0439, "(101)": 0.0442, "(011)": 0.0441, "(111)": 0.0447}}}, "at_0_K": {"Hall_coefficient_1e-10_m3_C": {"r²SCAN": {"equal_mean_free_paths": {"xx": -52.8, "xz": -52.4, "yy": -103.0, "zx": -63.2, "zz": -19.2, "mean": -58.3}, "equal_relaxation_times": {"xx": -31.5, "xz": -43.8, "yy": -61.0, "zx": -68.0, "zz": 42.9, "mean": -16.5}}, "PBEsol": {"equal_mean_free_paths": {"xx": -26.4, "xz": -22.1, "yy": -52.5, "zx": -27.3, "zz": -7.48, "mean": -28.8}, "equal_relaxation_times": {"xx": -11.7, "xz": -17.7, "yy": -35.4, "zx": -27.6, "zz": 24.4, "mean": -7.54}}, "LAK": {"equal_mean_free_paths": {"xx": -184.0, "xz": -213.0, "yy": -330.0, "zx": -258.0, "zz": -91.9, "mean": -202.0}, "equal_relaxation_times": {"xx": -193.0, "xz": -182.0, "yy": -136.0, "zx": -307.0, "zz": 68.8, "mean": -86.9}}, "HSE06": {"equal_mean_free_paths": {"xx": -319000.0, "xz": -397000.0, "yy": 433000.0, "zx": -244000.0, "zz": -130000.0, "mean": -5230.0}, "equal_relaxation_times": {"xx": -453000.0, "xz": -414000.0, "yy": 495000.0, "zx": -301000.0, "zz": -336000.0, "mean": -97800.0}}, "r²SCAN with spin–orbit coupling": {"equal_mean_free_paths": {"xx": -52.4, "xz": -52.3, "yy": -104.0, "zx": -64.0, "zz": -18.3, "mean": -58.1}, "equal_relaxation_times": {"xx": -34.7, "xz": -43.9, "yy": -66.5, "zx": -68.2, "zz": 41.6, "mean": -19.9}}}, "largest_change_of_a_component_with_finer_meshes_and_sheets_in_r²SCAN": {"equal_mean_free_paths": {"1e-10_m3_C": 0.21, "percent_of_the_largest_component": 0.2}, "equal_relaxation_times": {"1e-10_m3_C": 0.18, "percent_of_the_largest_component": 0.3}}}, "copper_calculated_likewise": {"Hall_coefficient_at_295_K_1e-10_m3_C": {"with_the_phonons'_scattering": {"r²SCAN": -0.399, "PBEsol": -0.389, "RPBE": -0.477}, "equal_mean_free_paths": {"r²SCAN": -0.357, "PBEsol": -0.358, "LAK": -0.35, "HSE06": -0.375}, "equal_relaxation_times": {"r²SCAN": -0.452, "PBEsol": -0.453, "LAK": -0.444, "HSE06": -0.472}}, "transverse_magnetoresistance_at_100_T_nm_percent": {"r²SCAN": 0.027, "PBEsol": 0.027, "LAK": 0.027, "HSE06": 0.028}}, "structure_in_r²SCAN": {"conventional_cell": {"lengths_A": [5.3249, 11.165, 5.8616], "angles_deg": [90.0, 110.8, 90.0]}, "primitive_vectors_A": [[2.6624, -5.5825, 0.0], [2.6624, 5.5825, 0.0], [-2.0818, 0.0, 5.4794]], "fractional_sites": [["Mo", 0.9405, 0.0595, 0.25], ["Mo", 0.0595, 0.9405, 0.75], ["P", 0.9451, 0.4989, 0.811], ["P", 0.5011, 0.0549, 0.689], ["P", 0.0549, 0.5011, 0.189], ["P", 0.4989, 0.9451, 0.311], ["P", 0.8144, 0.6271, 0.3164], ["P", 0.3729, 0.1856, 0.1836], ["P", 0.1856, 0.3729, 0.6836], ["P", 0.6271, 0.8144, 0.8164]]}, "notes_on_the_results": {"doubts": ["In r²SCAN, LAK, HSE06 and r²SCAN with spin–orbit coupling its Fermi surface is small, so a slight shift of its bands or slight doping could change these values greatly.", "In HSE06 the program found a gap on its coarse mesh, and warned that it may be false.", "For a field along at least one axis, the Hall coefficient's sign depends on the scattering.", "In r²SCAN its bands' parts of the mean Hall coefficient for equal paths nearly cancel, so unequal scattering could change even its sign."]}, "run_times": ["r²SCAN relaxation of the crystal, with a search for lower electronic states, in our DFT code (10 atoms): 455 s on 32 vCPUs (Intel Xeon).", "r²SCAN Fermi sheets at 295 K, with their orbits in a magnetic field, in our DFT code (10 atoms): 100 s on 16 vCPUs (AMD EPYC).", "r²SCAN Fermi sheets at 0 K, with their orbits in a magnetic field, in our DFT code, 2 runs (10 atoms): 68 s each on 16 vCPUs (AMD EPYC, Intel Xeon).", "PBEsol Fermi sheets at 295 K, with their orbits in a magnetic field, in our DFT code (10 atoms): 66 s on 16 vCPUs (AMD EPYC).", "PBEsol Fermi sheets at 0 K, with their orbits in a magnetic field, in our DFT code (10 atoms): 34 s on 16 vCPUs (Intel Xeon).", "LAK Fermi sheets at 295 K, with their orbits in a magnetic field, in our DFT code (10 atoms): 166 s on 16 vCPUs (Intel Xeon).", "LAK Fermi sheets at 0 K, with their orbits in a magnetic field, in our DFT code (10 atoms): 87 s on 16 vCPUs (Intel Xeon).", "HSE06 Fermi sheets at 295 K, with their orbits in a magnetic field, in our DFT code (10 atoms): 61 s on 16 vCPUs (AMD EPYC).", "HSE06 Fermi sheets at 0 K, with their orbits in a magnetic field, in our DFT code (10 atoms): 176 s on 16 vCPUs (Intel Xeon).", "r²SCAN with spin–orbit coupling Fermi sheets at 295 K, with their orbits in a magnetic field, in our DFT code (10 atoms): 110 s on 16 vCPUs (AMD EPYC).", "r²SCAN with spin–orbit coupling Fermi sheets at 0 K, with their orbits in a magnetic field, in our DFT code (10 atoms): 228 s on 16 vCPUs (Intel Xeon).", "r²SCAN Fermi sheets at 295 K, for the sum over their triangles, in our DFT code (10 atoms): 68 s on 16 vCPUs (AMD EPYC).", "PBEsol Fermi sheets at 295 K, for the sum over their triangles, in our DFT code (10 atoms): 122 s on 16 vCPUs (Intel Xeon).", "LAK Fermi sheets at 295 K, for the sum over their triangles, in our DFT code (10 atoms): 403 s on 16 vCPUs (AMD EPYC).", "HSE06 Fermi sheets at 295 K, for the sum over their triangles, in our DFT code (10 atoms): 219 s on 16 vCPUs (Intel Xeon).", "r²SCAN with spin–orbit coupling Fermi sheets at 295 K, for the sum over their triangles, in our DFT code (10 atoms): 234 s on 16 vCPUs (AMD EPYC)."]}